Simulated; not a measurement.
{"formula": "Tl3NpO6", "space_group": "Fm-3m", "property": "spin–orbit splittings at the band edges", "method": {"name": "r²SCAN with spin–orbit coupling", "program": "dft", "known_error": "In our tests on 11 semiconductors with no atom heavier than tellurium, r²SCAN's split-off energies were typically 5% under the measured ones (in Carrier and Wei, arXiv:cond-mat/0403409), while its gaps are usually too narrow, and its spin splittings have had only one test against measurement (Sakano et al., arXiv:1205.3005)."}, "notes": ["The bands, and so the gap, were made self-consistent with spin–orbit coupling, with no atom moved.", "The crystal has an inversion, which with time reversal keeps every level twofold, so no band's spins are split.", "The remaining notes are on the crystal's structure and ground state.", "The ground state's two gaps alone don't show whether spin–orbit coupling has inverted the bands.", "Where empty 5f levels set the gap, that in r²SCAN can be far narrower than a hybrid functional's, and we haven't tested it against measurement.", "With spin–orbit coupling a gap in r²SCAN is usually too narrow, unless the bands are inverted, so it needn't be nearer the real one than the gap without."], "caution": "Some of these results are doubtful; see the notes after them.", "values": {"r²SCAN_gap_without_the_coupling_eV": 0.37, "r²SCAN_gap_with_the_coupling_eV": 0.22, "valence_top_at": "X", "conduction_bottom_at": "X", "valence_spin_splitting_meV": 0, "valence_spin_splitting_coefficient_α_eV_Å": 0, "conduction_spin_splitting_meV": 0, "conduction_spin_splitting_coefficient_α_eV_Å": 0}, "structure": {"cell": {"a": 8.581}, "sites": [["Tl", "4a", 0, 0, 0], ["Tl", "8c", 0.25, 0.25, 0.25], ["Np", "4b", 0.5, 0.5, 0.5], ["O", "24e", 0.2653, 0, 0]], "relaxed_in": "r²SCAN", "starting_structure": "a calculated one from the Alexandria database"}, "ground_state": {"method": "r²SCAN", "program": "dft", "energy_above_hull_meV_per_atom": 102, "magnetic_order": "none"}, "notes_on_the_results": {"notes": ["In so narrow a gap the coupling may have inverted the bands, which this calculation doesn't check.", "Without the coupling, the conduction edge at X has three levels within 852 meV. With it, the second pair of levels there lies 906 meV higher than the first, and the third 1.25 eV higher. The closest fit to one threefold level has a split-off energy of 724 meV. That doesn't count as a value, since they may be unrelated f levels of Np.", "Without the coupling, the valence edge isn't a threefold level that lies clear of the other bands, so it gets no split-off energy."]}, "run_times": {"this_property": ["r²SCAN+SOC single point with band energies (10 atoms, 5×5×5 k-mesh, with a search for the band edges over many further k-points): 23 s on 16 vCPUs (Intel Xeon)."]}}